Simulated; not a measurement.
{"formula": "RbTlNiBr6", "space_group": "P312", "property": "refractive index and optical absorption", "method": {"name": "r²SCAN+U+rVV10 by independent particles, moved to HSE06's gap, without excitons, local fields, phonons or spin–orbit coupling", "program": "dft", "known_error": "We have no test on magnets, and in our tests on 54 other crystals with direct gaps over 1.2 eV, it missed the refractive index measured below the gap by 3% on average."}, "notes": ["In a magnet one shift for all transitions is crude, and those within an ion's own shell, which colour many such crystals, are missing. If p, d or f levels of Tl form a band edge, spin–orbit coupling mixes them, which can brighten a weak or forbidden transition, though not one that parity forbids, and can shrink the spread between polarisations.", "Spin–orbit coupling, which is left out, narrows the band gap by an estimated 0.12 eV, and may move the onsets by as much.", "The onsets share the error of HSE06's gap. In our tests on 44 magnetic insulators of 3d metals, HSE06 missed the measured gap, mostly an edge of absorption, by 0.7 eV on average, and was usually too wide.", "The remaining notes are on the crystal's structure and ground state.", "In our tests on five chlorides and bromides, the gap in r²SCAN with a U was up to 1.5 eV too narrow.", "With spin–orbit coupling a gap in r²SCAN+U+rVV10 is usually too narrow, so it needn't be nearer the real one than the gap without.", "r²SCAN+U+rVV10 can choose the wrong magnetic order, or give one to a crystal that really has none."], "caution": "The crystal's structure or ground state is in some doubt; see the notes after the results.", "values": {"refractive_index_at_long_wavelengths": 1.96, "electronic_permittivity": 3.83, "refractive_index_at_589_nm": 2.08, "refractive_index_at_589_nm_by_polarisation": {"across c": 2.12, "along c": 1.99}, "birefringence_at_long_wavelengths": 0.083, "birefringence_at_589_nm": 0.131, "abbe_number": null, "onset_of_direct_absorption_at_1_per_μm_eV": 2.79, "onset_above_band_gap_eV": 0.2, "onset_of_direct_absorption_at_10_per_μm_eV": 3.08, "direct_absorption_at_589_nm_per_μm": 0, "efficiency_of_an_ideal_solar_cell_0.5_μm_thick_by_direct_absorption_percent": 7.2}, "structure": {"cell": {"a": 6.845, "c": 7.558}, "sites": [["Rb", "1a", 0, 0, 0], ["Tl", "1d", "1/3", "2/3", 0.5], ["Ni", "1f", "2/3", "1/3", 0.5], ["Br", "6l", 0.376, 0.0217, 0.2984]], "relaxed_in": "r²SCAN+U+rVV10 (U = 2.4 eV on Ni)", "starting_structure": "a calculated one from the Alexandria database"}, "ground_state": {"method": "r²SCAN+U+rVV10", "program": "dft", "energy_above_hull_meV_per_atom": 42, "magnetic_order": "ferromagnetic", "kind_of_order_is_decided_in_this_method": false}, "notes_on_the_results": {"notes": ["Every transition is moved up by 0.65 eV, which makes the least direct gap 2.61 eV, as in HSE06. The band gap in HSE06 is 2.58 eV, and without phonons nothing is absorbed between the two.", "The transition across r²SCAN+U+rVV10's least direct gap, at Γ, is forbidden or nearly so: its Kane energy 2|p|²/m is under 0.01 eV. The first transition at that point whose mean Kane energy is 1 eV or more lies 0.17 eV higher.", "Some polarisation reaches 1 per μm at 2.77 eV, and at 2.92 eV all of them do, a spread of 0.15 eV. By axis, it is first reached at 2.77 eV across c and 2.92 eV along c.", "Up to 10 eV, the mean ε₂, smoothed by 0.1 eV, has peaks of 2.4 at 3.3 eV, 3.0 at 4.7 eV, 2.2 at 5.7 eV and 5.3 at 7.8 eV.", "The mean index rises by 0.1374 from 656 to 486 nm, for an Abbe number of 7.8, which doesn't count, since the crystal absorbs at or near those wavelengths.", "Sunlight (AM1.5G) offers 5.2 mA/cm² above the band gap of 2.58 eV, of which a film 500 nm thick on a mirror, with no reflection at its front, absorbs 3.4. With only the radiative loss of a perfect absorber with that gap, a film's efficiency would be 7.2%.", "The remaining notes are on the crystal's structure and ground state.", "The magnetic order is undecided, since the lowest states are too close to rank with confidence."]}, "run_times": {"this_property": ["HSE06 single point with band energies (9 atoms, 3×3×3 k-mesh, bands at 4 k-points, spin-polarised): 55 s on 16 vCPUs (Intel Xeon).", "r²SCAN+U+rVV10 single point with independent-particle optics (9 atoms, 180 k-points, 100 bands, k·p interpolation between the k-points, spin-polarised): 49 s on 16 vCPUs (Intel Xeon).", "r²SCAN+U+rVV10 single point with independent-particle optics (9 atoms, 180 k-points, 1 k-point for the optics, 24 empty bands, spin-polarised): 34 s on 16 vCPUs (Intel Xeon).", "Together these used 37 vCPU-minutes."]}}